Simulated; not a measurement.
{"step": "cyclo[CH(SiCl2)CHCHCHCH]* → cyclo[CH(SiCl)CHCHCHCH]* + Cl*", "face": "NbSi₂(10-12)", "about": "Part of a network of reactions for the thermal atomic layer deposition of NbSi2 on itself. The slab was cut from the crystal at rev-vdW-DF2's lattice (a = 4.810, c = 6.607 Å), and is 7.6 Å thick, with its lowest 52% of atoms held and Si outermost. In rev-vdW-DF2 it had the lowest surface energy, by only 1 to 3%, of 24 endings of 6 low-index faces that aren't polar, each in its smallest cell, at chemical potentials midway between those of the film's equilibria with its two neighbouring solids. In rev-vdW-DF2's tests of this slab with Cl, CO and an adatom, a finer k-mesh than the energies' moved an energy of adsorption by up to 0.006 eV (0.5%), a wider cell (where the site was the same) by 0.01 eV (1.0%), and more held layers by 0.03 eV (2.5%), where the percentages are of those energies' mean size.", "method": "Plane-wave PAW DFT in our DFT code. rev-vdW-DF2 made the structures and vibrations, from starts that learned potentials proposed, and r²SCAN+rVV10, optB88-vdW and RPBE are single points on those structures. optB88-vdW is close kin to rev-vdW-DF2, so their agreement shows little, and RPBE has no dispersion, so it binds large fragments too weakly. A star marks what is adsorbed. Each fragment is alone in its cell on a clean face, where a film that grows is crowded and rough. Energies are electronic, with no zero-point energy unless they say so. The slab is Nb27Si60, with its lowest 45 atoms held, in a cell of 1.53 nm² by 25 Å, with a dipole correction. Its k-mesh is 2×2 shifted for structures and 3×3 shifted for energies, which are extrapolated from a Gaussian smearing of 0.2 eV. Each energy had a search for lower electronic states. rev-vdW-DF2's also tested for a magnet, and the other methods have spin only where it found one. Wavenumbers are with the slab held still, so by the reduced mass the stretch of a bond to one of its atoms is too low, by up to about half where that atom is much the lighter. Reactants and products are each at their lowest found, and apart, from runs that aren't among those timed here. Atoms count as bonded within 1.22 times the sum of their covalent radii plus 0.1 Å, and hollows of different stacking aren't told apart.", "search": "The learned potential PET-MAD began 18 scans and 40 guesses with the bonds half made, and refined the lowest, which it also tried at 24 other places. Another learned potential climbed from 32 copies of the lowest tops. DFT tried 2 of the lowest paths, and a lower one may exist. Moves between sites and conformers are taken to be faster than the step. One calculator jumped between all these structures, which is the likely cause of any warning on its trajectory's energy.", "known_errors": ["Against 15 barriers of small molecules on Ru, Rh, Ir and NiAl, derived from measurements (three are those of functionals that match molecular beams, one of them RPBE), the mean absolute error was 0.41 eV (46% of the mean size) in rev-vdW-DF2, 0.50 (55%) in r²SCAN+rVV10, 0.35 (39%) in optB88-vdW and 0.16 (18%) in RPBE. On average rev-vdW-DF2 put the 7 from the gas 0.56 eV (77%) too low, the 5 splittings on the surface 0.29 eV (31%) too low and the 3 recombinations 0.28 eV (22%) too high. In rev-vdW-DF2, 29 differences between them of over 0.2 eV (0.87 on average) were 58% off, and 86% had the right sign. So rev-vdW-DF2 missed our pass mark (0.2 eV and 25%, with differences under 50% off and 85% right in sign). RPBE met it. Trends between faces are barely tested. No measured case had a halogen, a precursor or a large ligand, or was on Mo or a silicide.", "A random 162 steps were searched again on PET-MAD alone, about three times as hard and from another seed. In rev-vdW-DF2 its top was over 0.1 eV lower (about 14% of a typical barrier) in 24, and that much higher in 11. Only 10 of the lower ones were converged saddles that lead to the products, and those were at most 0.5 eV lower.", "As a test of the program alone, VASP made r²SCAN+rVV10 single points on the same structures for 1099 steps of smaller fragments without spin. Its barriers differed from our DFT code's by a mean 0.004 eV (0.6% of their mean size), and by at most 0.03."], "outcome": "The top is a saddle that was converged on DFT's forces, with a negative curvature along its mode. DFT relaxations from its two sides gave the structures before and after it. Those could stop at 0.05 eV/Å, so either may be a shelf and no true minimum.", "top_above_the_reactants_eV": {"rev-vdW-DF2": 0.12, "r²SCAN+rVV10": 0.16, "optB88-vdW": 0.13, "RPBE": 0.15, "range": "0.04 eV, 29% of their mean size (0.04 eV without RPBE)"}, "reaction_energy_eV": {"rev-vdW-DF2": -0.3, "r²SCAN+rVV10": -0.27, "optB88-vdW": -0.24, "RPBE": -0.43, "range": "0.19 eV, 61% of their mean size (0.06 eV without RPBE)", "signs": "agree"}, "rates": {"about": "By transition-state theory, at kT/h over the highest in free energy of the top and the two sides, with no tunnelling, diffusion or count of equivalent paths. Where two fragments meet, a constant is per site, and is to be multiplied by both coverages. The adsorbate's atoms vibrate harmonically on a rigid slab, with imaginary modes and those under 50 cm⁻¹ raised to that, which understates the entropy of what is loosely bound.", "°C": [200, 300, 400], "forward": {"rev-vdW-DF2_zero_point_change_to_the_top_eV": -0.02, "rev-vdW-DF2_prefactor_over_the_top_at_300_°C_per_s": "5.8e+12", "log10_rate_constant_per_s": {"rev-vdW-DF2": [11.7, 11.9, 12.0], "r²SCAN+rVV10": [11.2, 11.5, 11.7], "optB88-vdW": [11.5, 11.8, 11.9], "RPBE": [11.4, 11.6, 11.8], "range": [0.5, 0.4, 0.3], "range_without_RPBE": [0.5, 0.4, 0.3]}}, "backward": {"rev-vdW-DF2_zero_point_change_to_the_top_eV": -0.01, "rev-vdW-DF2_prefactor_over_the_top_at_300_°C_per_s": "3.2e+12", "log10_rate_constant_per_s": {"rev-vdW-DF2": [8.2, 8.9, 9.5], "r²SCAN+rVV10": [8.0, 8.8, 9.4], "optB88-vdW": [8.6, 9.3, 9.8], "RPBE": [6.4, 7.5, 8.3], "range": [2.2, 1.8, 1.5], "range_without_RPBE": [0.6, 0.5, 0.4]}}}, "in_rev-vdW-DF2": {"apart": {"cyclo[CH(SiCl2)CHCHCHCH]*": "Si to 2 Nb and 1 Si; Cl to 1 Nb; C to 1 Si (×2); C to 1 Nb (×2)", "Cl*": "Cl to 1 Nb and 1 Si", "cyclo[CH(SiCl)CHCHCHCH]*": "Si to 2 Nb and 3 Si; C to 1 Si (×2)"}, "along_the_path": {"before": {"eV_against_the_top_on_the_structures_mesh": -0.12, "parting_Si2–Cl3_Å": 2.27, "bonded": "Si to 2 Nb and 1 Si; Cl to 1 Nb; C to 1 Si (×2); C to 1 Nb (×2)"}, "top": {"eV_against_the_top_on_the_structures_mesh": 0.0, "parting_Si2–Cl3_Å": 2.71, "bonded": "Si to 2 Nb and 1 Si; Cl to 1 Nb and 1 Si; C to 1 Si (×2); C to 1 Nb (×2)"}, "after": {"eV_against_the_top_on_the_structures_mesh": -0.2, "parting_Si2–Cl3_Å": 3.32, "bonded": "Si to 2 Nb and 2 Si; Cl to 1 Nb and 1 Si; C to 1 Si (×2); C to 1 Nb (×2)"}}, "at_the_top": {"bonds_to_the_slab_Å": {"Si2–Nb(s)": [2.55, 3.22], "Si2–Si(s)": [2.86], "Cl3–Nb(s)": [2.66], "Cl3–Si(s)": [2.69], "C6–Si(s)": [1.96], "C8–Nb(s)": [2.79], "C10–Nb(s)": [2.77], "C12–Si(s)": [1.93]}, "own_bonds_Å": {"Cl1–Si2": 2.1, "Si2–Cl3": 2.71, "Si2–C4": 1.92, "C4–C6": 1.55, "C6–C8": 1.51, "C8–C10": 1.37, "C4–C12": 1.55, "C10–C12": 1.5}, "bader_charge_e": -1.82, "bader_charges_e": {"Cl1": -0.73, "Si2": 1.33, "Cl3": -0.61, "C4": -0.61, "C6": -0.57, "C8": -0.13, "C10": -0.14, "C12": -0.58}, "work_function_eV": {"clean": 4.98, "with_it": 4.7}, "d_band_centre_of_the_bonded_atoms_when_clean_eV": 0.62, "largest_move_of_a_slab_atom_Å": 0.21, "wavenumbers_cm-1": "129i 52 89 99 109 140 154 193 214 241 287 327 380 471 488 588 648 708 742 769 849 876 907 944 974 1007 1030 1066 1090 1147 1218 1224 1284 1489 2936 2978 2981 3099 3115", "structure_Å": "Cl1 0.00 0.00 3.16; Si2 -1.16 -0.12 1.41; Cl3 -1.56 2.56 1.31; C4 -2.92 -0.41 2.10; H5 -2.91 -0.18 3.18; C6 -3.13 -1.92 1.85; H7 -2.71 -2.58 2.63; C8 -4.61 -2.06 1.62; H9 -5.14 -3.01 1.72; C10 -5.18 -0.84 1.39; H11 -6.24 -0.65 1.27; C12 -4.15 0.26 1.45; H13 -4.49 1.15 2.00; Nb(s) -1.54 1.72 -1.21; Nb(s) -0.19 -1.11 -0.73; Si(s) 0.93 1.18 -0.04; Si(s) -0.66 4.26 -0.57; Si(s) -2.46 -2.41 0.07; Nb(s) -4.83 -1.88 -1.16; Si(s) -3.91 0.76 -0.40"}}, "run_times": ["a search for a fragment's poses with the learned potential PET-MAD (100 atoms): 673 s on 16 vCPUs (AMD EPYC).", "a search for a step's saddles with the learned potential PET-MAD (100 atoms): 1,111 s on 16 vCPUs (Intel Xeon).", "rev-vdW-DF2 search for a saddle and its ends in our DFT code, with the learned potential PET-MAD choosing the steps (100 atoms): 1,470 s on 16 vCPUs (Intel Xeon).", "rev-vdW-DF2 relaxation of a slab in our DFT code (87 atoms): 33 s on 16 vCPUs (AMD EPYC).", "rev-vdW-DF2 single point on a slab in our DFT code, with a search for lower electronic states, 3 runs (87 to 100 atoms): 16 to 243 s each on 16 vCPUs (AMD EPYC).", "r²SCAN+rVV10 single point on a slab in our DFT code, with a search for lower electronic states, 2 runs (87 to 100 atoms): 89 to 164 s each on 16 vCPUs (AMD EPYC).", "optB88-vdW single point on a slab in our DFT code, with a search for lower electronic states, 2 runs (87 to 100 atoms): 48 to 108 s each on 16 vCPUs (AMD EPYC, Intel Xeon).", "RPBE single point on a slab in our DFT code, with a search for lower electronic states, 2 runs (87 to 100 atoms): 24 to 35 s each on 16 vCPUs (AMD EPYC).", "searches for saddles and their ends with a learned potential, and not DFT (100 atoms): 14 s on one shared H100.", "rev-vdW-DF2 force constants of an adsorbate by finite differences in our DFT code, 3 runs (100 atoms): 349 to 454 s each on 16 vCPUs (AMD EPYC)."]}